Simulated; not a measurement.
{"formula": "Ba3Ga2Ge4O14", "space_group": "P321", "property": "Seebeck coefficient against doping and temperature", "of": {"carriers": "electrons"}, "method": {"name": "Boltzmann equation at a constant relaxation time, on HSE06's bands with spin–orbit coupling, as our own script fitted them to its levels and r²SCAN's", "program": "The DFT code and BoltzTraP2 26.3.1", "known_error": "In our only tests with gaps over 1 eV in r²SCAN, on three oxides and TiCoSb, whose gaps reach 2.2 eV, it fell short of all 14 measured coefficients, typically by a third."}, "notes": ["BoltzTraP2 interpolated the bands from 51 k-points that symmetry leaves distinct, and misses further points near the edges by about 2 meV.", "Each mass is that of one parabolic band with as many electrons and the same conductivity or Seebeck coefficient.", "The values without an axis are for grains of all orientations side by side.", "While one sign of carrier conducts, the coefficient depends on how the relaxation time changes with energy, and not on its length. The second set of values has scattering in proportion to the density of states, which in doped crystals missed measurements by more, nearly always falling short, and sometimes had the wrong sign.", "The highest power factor is sought among the dopings of 10¹⁷ to 10²¹ per cm³ that give the coefficient the carriers' own sign, and leave the Fermi level within 0.5 eV of the gap.", "Doping only moves the Fermi level in the static crystal's bands, which is crude at 10²¹ per cm³. Phonon drag and polarons are left out, and whether the crystal can be so doped or so heated isn't calculated.", "The remaining notes are on the crystal's structure and ground state.", "The gap in r²SCAN is typically 20 to 30% too narrow, by our tests."], "caution": "Some of these results are doubtful; see the notes after them.", "values": {"net_doping_per_cm3": [1e+18, 1e+19, 1e+20, 1e+21], "seebeck_coefficient_microvolt_per_K": {"300 K": [-366, -179, -52, null], "600 K": [-456, -262, -100, null], "900 K": [-510, -314, -138, null]}, "seebeck_coefficient_with_scattering_by_density_of_states_microvolt_per_K": {"300 K": [-316, -138, -31, null], "600 K": [-406, -214, -64, null], "900 K": [-458, -264, -95, null]}, "seebeck_coefficient_by_axis_microvolt_per_K": {"a": {"300 K": [-365, -179, -52, null], "600 K": [-456, -262, -99, null], "900 K": [-510, -314, -138, null]}, "c": {"300 K": [-366, -179, -53, null], "600 K": [-456, -263, -100, null], "900 K": [-511, -315, -138, null]}}, "conductivity_over_relaxation_time_1e18_per_ohm_m_s": {"300 K": [0.075, 0.74, 6.9, null], "600 K": [0.072, 0.72, 6.7, null], "900 K": [0.07, 0.69, 6.6, null]}, "conductivity_over_relaxation_time_by_axis_1e18_per_ohm_m_s": {"a": {"300 K": [0.073, 0.72, 6.6, null], "600 K": [0.07, 0.69, 6.5, null], "900 K": [0.067, 0.67, 6.4, null]}, "c": {"300 K": [0.079, 0.78, 7.3, null], "600 K": [0.076, 0.76, 7.2, null], "900 K": [0.074, 0.73, 7.0, null]}}, "fermi_level_above_the_conduction_band_bottom_eV": {"300 K": [-0.04, 0.03, 0.2, null], "600 K": [-0.14, -0.02, 0.19, null], "900 K": [-0.27, -0.08, 0.17, null]}, "conductivity_mass_in_electron_masses": {"300 K": [0.38, 0.38, 0.41, null], "600 K": [0.39, 0.39, 0.42, null], "900 K": [0.41, 0.41, 0.43, null]}, "seebeck_mass_in_electron_masses": {"300 K": [0.37, 0.37, 0.38, null], "600 K": [0.37, 0.37, 0.39, null], "900 K": [0.38, 0.38, 0.39, null]}, "highest_power_factor_over_relaxation_time_1e10_W_per_m_K2_s": {"300 K": 2.5, "600 K": 6.9, "900 K": 13}, "doping_at_that_power_factor_per_cm3": {"300 K": 2e+19, "600 K": 6e+19, "900 K": 1e+20}, "seebeck_coefficient_at_that_power_factor_microvolt_per_K": {"300 K": -131, "600 K": -131, "900 K": -131}, "gap_of_these_bands_eV": 4.27}, "structure": {"cell": {"a": 8.617, "c": 5.009}, "sites": [["Ba", "3e", 0.4278, 0, 0], ["Ga", "2d", "1/3", "2/3", 0.5015], ["Ge", "1a", 0, 0, 0], ["Ge", "3f", 0.7559, 0, 0.5], ["O", "2d", "1/3", "2/3", 0.8537], ["O", "6g", 0.0975, 0.2042, 0.7706], ["O", "6g", 0.1649, 0.7177, 0.3532]], "relaxed_in": "r²SCAN", "starting_structure": "a calculated one from the Open Quantum Materials Database"}, "ground_state": {"method": "r²SCAN", "program": "dft", "energy_above_hull_meV_per_atom": 14, "magnetic_order": "none"}, "notes_on_the_results": {"notes": ["The bands are r²SCAN's, corrected by a fit to HSE06's own levels at 36 k-points. Near the edges the fit misses a point that is left out of it by about 1 meV, on average.", "The bands have a gap of 4.27 eV, against a gap of 3.17 eV in r²SCAN with spin–orbit coupling.", "Within 0.3 eV of their bottom, the conduction bands have minima at Γ (one valley).", "A null Seebeck coefficient at one doping is where the Fermi level would lie over 0.5 eV beyond the gap, which wasn't calculated."]}, "run_times": {"this_property": ["r²SCAN+SOC single point with band energies, 4 runs (23 atoms, 36 k-points): from 21 s (bands at 6 k-points) to 50 s (bands at 27 k-points) on 16 vCPUs, summing to 2.1 min.", "Gaussian-process model of a hybrid's correction to the bands, 3 runs: 1 s each on 4 vCPUs (Intel Xeon), summing to 3 s.", "HSE06+SOC single point with band energies, 4 runs (23 atoms, 16 k-points, light settings): from 3.0 min (bands at 6 k-points) to 6.6 min (bands at 9 k-points) on 32 vCPUs, summing to 19 min.", "BoltzTraP2, band interpolation and Boltzmann transport (23 atoms, 18 bands, 51 irreducible k-points): 4 s on 4 vCPUs (Intel Xeon).", "BoltzTraP2, band interpolation and search for valleys (23 atoms, 18 bands, 51 irreducible k-points): 2 s on 4 vCPUs (Intel Xeon).", "Together these used 11 vCPU-hours."]}}